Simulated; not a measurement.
{"formula": "Li2CdGeO4", "space_group": "Pmn2_1", "property": "band gap", "method": {"name": "HSE06, without phonons or spin–orbit coupling, but for the values that name the coupling", "program": "dft"}, "notes": ["Coordinates of k are in the reciprocal axes of the conventional cell."], "values": {"band_gap_eV": 4.18, "gap_type": "indirect", "valence_top_at": "zone-boundary point k = (0.5, 0, 0.5)", "conduction_bottom_at": "Γ", "least_direct_gap_eV": 4.34, "least_direct_gap_at": "Γ", "band_gap_with_spin_orbit_eV": 4.18}, "structure": {"cell": {"a": 6.656, "b": 5.436, "c": 5.13}, "sites": [["Li", "4b", 0.25, 0.1705, 0], ["Cd", "2a", 0, 0.6834, 0.0039], ["Ge", "2a", 0, 0.3143, 0.4935], ["O", "2a", 0, 0.2957, 0.1507], ["O", "2a", 0, 0.6315, 0.5733], ["O", "4b", 0.2124, 0.1649, 0.6222]], "relaxed_in": "r²SCAN", "starting_structure": "a measured one from the Crystallography Open Database"}, "ground_state": {"method": "r²SCAN", "program": "dft", "energy_above_hull_meV_per_atom": 0, "band_gap_eV": 3.09, "magnetic_order": "none"}, "notes_on_the_results": {"notes": ["Spin–orbit coupling doesn't change the gap in r²SCAN on this structure, and so is taken not to change HSE06's."], "on_the_method": {"known_error": "In our tests on crystals other than halides to which it gave 4 to 6 eV, HSE06 missed 14 measured band gaps by 0.4 eV on average, nearly always too narrow, and 28 edges of absorption by as much, either way."}}, "run_times": {"this_property": ["HSE06 single point with band energies (16 atoms, 36 k-points, bands at 8 k-points): 38 s on 16 vCPUs (Intel Xeon).", "r²SCAN+SOC single point with band energies (16 atoms, 54 k-points, with a search for the band edges over many further k-points): 46 s on 16 vCPUs (AMD EPYC).", "Together these used 22 vCPU-minutes.", "Of these, the runs added for a study of the band edges with spin–orbit coupling (methods run: r²SCAN+SOC) used 12 vCPU-minutes.", "A calculation may also rest on runs that weren't added for it."]}}